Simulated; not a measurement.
{"formula": "MnPd", "space_group": "P4/mmm", "property": "dilute substitutional solute", "of": {"solute": "Si"}, "method": {"name": "r²SCAN supercell, relaxed in a fixed cell and corrected for its strain", "program": "dft", "known_error": "In pure non-magnetic metals, plain r²SCAN missed 22 measured heats of solution by 0.13 eV on average and up to 0.5, 32 changes of volume by 0.6 Å³ and up to 3.8, with transition metals' the worst, and 18 bindings with a vacancy by 0.07 eV and up to 0.2, and all three heats at saturation were 0.3 to 0.7 eV too high; no compound was checked; no magnet was checked in this functional."}, "notes": ["One atom of Si took the place of one of Mn or Pd in an antiferromagnetic supercell of 64 atoms that repeats every 10.8 Å, and the atoms were relaxed in the fixed cell. Each of two unlike sites was calculated.", "The remaining notes are on the crystal's structure and ground state.", "r²SCAN can give a metal moments that are too large, or that the real one lacks, and can choose the wrong order.", "r²SCAN's large moments on Mn made several metals' volumes over 5% too large in our tests."], "caution": "The crystal's structure or ground state is in some doubt; see the notes after the results.", "structure": {"cell": {"a": 2.847, "c": 3.626}, "sites": [["Mn", "1a", 0, 0, 0], ["Pd", "1d", 0.5, 0.5, 0.5]], "relaxed_in": "r²SCAN", "starting_structure": "a calculated one from the Materials Project"}, "values": {"replaces": "Mn", "heat_of_solution_from_its_element_eV": -0.06, "chemical_potential_of_the_replaced_atom_for_that_heat_from_its_element_eV": -0.74, "heat_of_solution_at_saturation_eV": 0.86, "change_of_volume_Å3_per_solute_atom": -1.6}, "ground_state": {"method": "r²SCAN", "program": "dft", "energy_above_hull_meV_per_atom": 0, "magnetic_order": "antiferromagnetic"}, "notes_on_the_results": {"notes": ["Its heat of solution on Mn is −0.06 eV, counted from Si (space group Fd-3m), so dissolving it gives off heat. That is for the growth of the host that favours the solute most, with a chemical potential, counted from the element at 0 K, of −0.74 eV for Mn, in equilibrium with solid Mn₇Pd₉ from the Materials Project. The heat would be 1.12 eV on Pd, in the growth that favours each. So those differences needn't be site preferences. The Si prefers the site of Mn to that of Pd by 1.92 eV where the host is grown poorest in Mn, and the site of Mn to that of Pd by 0.44 eV where it is poorest in Pd. At saturation the heat on Mn is 0.86 eV, with chemical potentials, counted from the elements at 0 K, of −0.49 eV for Si and −0.31 eV for Mn, in equilibrium with solid Mn₅Si₃ from the Materials Project and solid Pd₂Si from the Materials Project. The higher the heat at saturation, the less dissolves.", "With the Si on Mn, relaxing moves the nearest atoms: 8 Pd by 0.07 Å inwards; 4 Mn by 0.06 Å outwards. The Si stays on the site, and as nearest neighbours has 8 Pd at 2.64 Å and 4 Mn at 2.91 Å. By the cell's stress and the host's bulk modulus, each atom of Si would shrink the crystal by 1.6 Å³, or 11% of a mean atom's volume. The Si itself has next to no moment. The cell has a net moment of 5.42 μB.", "On Pd the Si would change the volume by +1.5 Å³, and has 8 Mn at 2.70 Å and 4 Pd at 2.81 Å.", "No site between the atoms was calculated. Each cell was relaxed again after the Si had been pushed 0.3 Å off its place, so that no symmetry could hold it. That gained no more than 0.02 eV. A lower form may still have been missed. Zero-point motion and the entropy of vibrations are left out.", "The remaining notes are on the crystal's structure and ground state.", "The crystal's relaxation began in space group Pm-3m with 2 atoms in the primitive cell, and didn't keep that symmetry.", "Against the structure on which the magnetic orders were first compared, the lowest one's relaxation strains the crystal by up to 15.3%."]}, "run_times": {"this_property": ["Choice of a supercell: 4 s on 16 vCPUs (AMD EPYC).", "r²SCAN single point (4 atoms, 2,304 k-points, spin-polarised): 18 s on 4 vCPUs (AMD EPYC).", "r²SCAN single point, 2 runs (4 atoms, 2,304 k-points, spin-polarised): 16 to 17 s each on 4 vCPUs (AMD EPYC).", "r²SCAN single point, 2 runs (64 atoms, 144 k-points, spin-polarised): 2.0 to 3.6 min each on 16 vCPUs (AMD EPYC).", "r²SCAN relaxation in a fixed cell, 6 runs (64 atoms, 16 k-points, spin-polarised): from 34 s (4 steps) to 3.5 min (5 steps) on 16 vCPUs (AMD EPYC), summing to 9.6 min.", "Together these used 4.1 vCPU-hours.", "Its runs, timed or not, include those on the perfect crystal, but not any shared ones behind its elements' energies and its competing phases."]}}